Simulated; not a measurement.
{"formula": "Nb5Se4", "space_group": "I4/m", "property": "electron–phonon coupling and superconductivity", "method": {"name": "An attempt at harmonic phonons and their coupling to the electrons by linear response in r²SCAN, without spin–orbit coupling", "program": "dft", "known_error": "In our tests, several metals that have been made had an imaginary phonon in PBEsol, and of the 48 that didn't, three had one in r²SCAN."}, "structure": {"cell": {"a": 9.942, "c": 3.45}, "sites": [["Nb", "2a", 0, 0, 0], ["Nb", "8h", 0.3048, 0.3737, 0], ["Se", "8h", 0.0589, 0.2809, 0]], "relaxed_in": "r²SCAN", "starting_structure": "a calculated one from the Materials Project"}, "values": {"electron_phonon_coupling_lambda": null, "superconducting_temperature_K": null}, "measured": ["The measured electron–phonon coupling is 0.5, by McMillan's formula from the critical temperature, on a polycrystal (Klimczuk et al., arXiv:1512.04144, 2015).", "The measured superconducting critical temperature is 1.85 K, by heat capacity, on a polycrystal (Klimczuk et al., arXiv:1512.04144, 2015).", "The measured Sommerfeld coefficient is 18.1 mJ/K² per mole of formula units, at a low temperature, by heat capacity, on a polycrystal (Klimczuk et al., arXiv:1512.04144, 2015).", "The coupling isn't measured directly. It is fitted to a tunnelling spectrum, or worked out from the critical temperature with an assumed Coulomb repulsion.", "A measured coefficient includes the enhancement of the electrons' mass by phonons and by spin fluctuations."], "ground_state": {"method": "r²SCAN", "program": "dft", "energy_above_hull_meV_per_atom": 12, "magnetic_order": "none"}, "notes_on_the_results": {"notes": ["No value is given. In r²SCAN it has an imaginary harmonic phonon, of 3.6i meV at q = (0.5, 0, 0.5) in the reciprocal axes of the cell that is given. The crystal may distort, or be held by its atoms' own motion, or the functional may be wrong. A mode this small can also come from too few k-points. In that phonon, Nb has 62% of the atoms' mean square displacement and Se 38%. That displacement is 62% along c and 38% in the plane of a and b. Of the mean square motion between Nb and its nearest neighbours (Se and Nb), 17% is along the bonds and the rest across them. The run stops at the first phonon past about 2.5i meV, so any that it hadn't reached may be more strongly imaginary."]}, "run_times": {"this_property": ["r²SCAN single point, 2 runs (9 atoms): 5 s (81 k-points) and 16 s (625 k-points) on 4 vCPUs (AMD EPYC).", "r²SCAN relaxation (9 atoms, 324 k-points, 2 steps): 6 s on 16 vCPUs (AMD EPYC).", "r²SCAN DFPT electron–phonon coupling with its ground state, Boltzmann resistivity and Eliashberg equations, stopped early after an imaginary phonon (9 atoms, 192 k-points, 24-point q-mesh): 3.6 h on 60 vCPUs (Intel Xeon).", "Together these used 216 vCPU-hours."]}}